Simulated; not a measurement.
{"formula": "BiInBr4", "space_group": "C2/c", "property": "point defect", "of": {"defect": "Bi vacancy"}, "method": {"name": "r²SCAN+rVV10 supercell at one k-point, searched from several starting structures in PBEsol, corrected for its size, and set against HSE06's band edges", "program": "VASP 6.6.1, with our DFT code for the band edges and the permittivity, and pydefect 0.10.1 for the correction"}, "notes": ["Charges from +1 to −3 were calculated, in a supercell of 48 atoms whose images lie 10.7 Å apart. There, at one mean-value k-point, away from Γ, VASP relaxed 31 defect structures with PBEsol, and then, with r²SCAN+rVV10, the best at each charge that the defect held. A relaxation stops, often at its first step in the second functional, once it is predicted to gain under 4 meV more in the first or 8 meV in the second, and that gain is counted. One that runs out of steps may have up to 50 meV left. The size correction (after Kumagai and Oba) uses a static permittivity of 11 to 22 by axis.", "Only the nearest neighbours are listed, so longer bonds may be left out.", "The remaining notes are on the crystal's structure and ground state.", "Without spin–orbit coupling, the gap in r²SCAN+rVV10 of a compound of Pb, Bi or Po can be far wider than the real one, as it is in PbTe and Bi₂Te₃.", "With spin–orbit coupling a gap in r²SCAN+rVV10 is usually too narrow, so it needn't be nearer the real one than the gap without."], "caution": "Some of these results are doubtful; see the notes after them.", "structure": {"cell": {"a": 10.674, "b": 15.405, "c": 6.968, "beta": 130.38}, "sites": [["Bi", "4e", 0, 0.075, 0.25], ["In", "4e", 0, 0.357, 0.25], ["Br", "8f", 0.2264, 0.0544, 0.7912], ["Br", "8f", 0.1571, 0.1999, 0.1844]], "relaxed_in": "r²SCAN+rVV10", "starting_structure": "a calculated one from the Alexandria database"}, "values": {"stable_charges": null, "transition_levels": null, "formation_energy_with_fermi_level_at_valence_band_top_eV": null, "formation_energy_with_fermi_level_in_mid_gap_eV": null}, "ground_state": {"method": "r²SCAN+rVV10", "program": "our DFT code", "energy_above_hull_meV_per_atom": 100, "magnetic_order": "none"}, "notes_on_the_results": {"notes": ["The band edges are HSE06's, by our DFT code, 2.4 eV apart. Aligned by the mean electrostatic potential, HSE06's valence-band top lies 0.22 eV below r²SCAN+rVV10's, and its conduction-band bottom 0.15 eV above r²SCAN+rVV10's, whose gap is 2.05 eV with the supercell's settings. These values leave out spin–orbit coupling, which narrows the ground state's gap by 0.67 eV. Unless it is said below, a deep level stays put while those edges move, so its depth changes by that edge's shift.", "The defect's levels aren't settled, since at a charge of +1, 0 and −1 the whole cell rearranged. Started from the same rearrangement, the perfect supercell gains nothing that matters in PBEsol, so the rearrangement is the defect's own, and reaches too far for this cell.", "The study goes on without counting those runs of the defect, so none of the numbers below is settled. That leaves no calculated state at a charge of +1 and 0, though one there may be stable. It may lie far lower, so any formation energy below may be far too high, and any charge beyond those that were calculated is a guess. As the Fermi level rises through the gap, the defect's charge goes from 0 to −1, then −2, then −3. (0/−1) isn't settled: at a charge of 0, a state that holds its hole may be missing. (−1/−2) lies 1.16 eV above the valence-band top and 1.26 eV below the conduction-band bottom. (−2/−3) lies 1.44 eV above the valence-band top and 0.98 eV below the conduction-band bottom. It isn't known whether the defect can turn positive.", "At a charge of −3, one In atom nearby moves 1.0 Å towards the site, and then has 4 Br at 2.86 to 3.31 Å, while 2 other In atoms move 0.6 to 0.8 Å. At a charge of −2, with one unpaired electron and 52% of the atoms' spin on one In, its 6 nearest Br (at first 2.78 to 3.00 Å away) move by up to 0.3 Å outwards. At a charge of −1, one Br atom nearby moves 1.2 Å, and then has 1 In at 2.59 Å, while 3 other Br atoms move 0.7 to 1.1 Å.", "Formation energy, not settled: 0.71 eV with the Fermi level in mid-gap (1.91 eV or less at the valence-band top and −2.69 eV at the conduction-band bottom), under the conditions of growth that favour the defect most, with a chemical potential, counted from the element at 0 K, of 0.00 eV for Bi, in equilibrium with elemental Bi. Where the energy is below zero, the defect would form until it had moved the Fermi level. These energies put the crystal 100 meV per atom above its competing phases of other formulas, so it is taken as level with them, which narrows the chemical potentials' range or fixes them.", "At a charge of −1 the defect can capture an electron from the conduction-band bottom, which frees 1.26 eV. Its luminescence isn't settled, since its levels aren't, so these numbers are only for information. The atoms then move, by 26.0 amu^½ Å in mass-weighted distance, and give 1.45 eV to phonons, which is more than that, so it gives off no light. Of that relaxation, 0.27 eV is the correction for the cell's size, mostly for the ions' polarisation beyond it. The motion and its forces are only those within the cell. By the forces that set off that motion, the phonons' mean energy is 10 meV, and so the Huang–Rhys factor is 148. The two states' parabolas cross 0.01 eV up, which is the classical barrier to capture without light. Any error in HSE06's gap passes into these energies.", "At a charge of +1, 0 and −1 at least one starting structure didn't settle, or rearranged the whole cell, and is left out. At a charge of −1 or above, the vacancy's holes can bond the anions around it in many ways. So further starting structures brought those anions together, or moved one towards the empty site. The most promising new structures, if any, were also relaxed in r²SCAN+rVV10, and count where it finds them clearly lower. A still lower one isn't ruled out.", "These further numbers aren't settled. States at a charge of +1, 0 and −1 aren't counted, since the whole cell rearranged. If they are counted, then by r²SCAN+rVV10's own states, at +1, 0, −1, −2 and −3, the metastable (0/−1) lies 0.40 eV above the valence-band top, (+1/−1) lies 0.93 eV above the valence-band top, (−1/−3) lies 0.85 eV below the conduction-band bottom and the uncounted state at a charge of 0 misses being stable by 0.52 eV. The formation energy in mid-gap is then 0.21 eV, under the conditions of growth that favour the defect most.", "The remaining notes are on the crystal's structure and ground state.", "The crystal's relaxation moved far from the starting structure."], "on_the_method": {"known_error": "This sort of defect wasn't checked systematically, but donors' levels deeper than 0.1 eV were 0.4 eV from measured ones on average, and anion vacancies' 0.6 eV; formation energies were 0.5 eV off for Schottky and Frenkel pairs, nearly all in halides, and a like calculation of neutral oxygen vacancies was 0.8 eV off."}}, "run_times": {"this_property": ["Our DFT code, r²SCAN single point, 2 runs (12 atoms): 8 s (24 k-points) and 17 s (96 k-points) on 4 vCPUs (Intel Xeon).", "Our DFT code, r²SCAN single point with band energies (12 atoms, 24 k-points, bands at 66 k-points): 16 s on 16 vCPUs (Intel Xeon).", "Our DFT code, r²SCAN single point with band energies, 2 runs (12 atoms): 11 s (24 k-points, bands at 10 k-points) and 12 s (45 k-points, bands at 4 k-points) on 4 vCPUs (Intel Xeon).", "Our DFT code, HSE06 single point with band energies (12 atoms, 24 k-points, bands at 1 k-point): 98 s on 16 vCPUs (Intel Xeon).", "Our DFT code, r²SCAN DFPT Γ-point phonons, permittivity and Born charges with their ground state (12 atoms, 32 k-points, further k-points of its own for the field's response): 48 s on 16 vCPUs (Intel Xeon).", "Our DFT code, r²SCAN DFPT Γ-point phonons with their ground state (12 atoms, 144 k-points): 2.5 min on 16 vCPUs (Intel Xeon).", "pydefect, finite-size charge corrections, 38 runs: 2 to 5 s each on 4 vCPUs, summing to 97 s.", "Its runs, timed or not, include those on the perfect crystal, and any on an element, but not those behind its hull of competing phases."]}}